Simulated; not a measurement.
{"formula": "K3TmOs2O9", "space_group": "P-3m1", "property": "magnetic ground state among collinear orders", "method": {"name": "r²SCAN", "program": "our DFT code", "known_error": "On oxides and halides that come out as metals without a U in our tests, it told rightly whether a magnet has a net moment or is an antiferromagnet in 25 of 44, and gave moments to 32 of 38 that have no magnetic order. Its competing phases and elements may have used any of our builds. Put on one zero, their energies agreed within 0.13 meV per atom in nine of ten, but about one magnetic run in fifty ended in another state."}, "notes": ["The moments are spins alone, and a site's is that within a sphere whose radius is about 0.4 of its atom's shortest bond.", "The values with spin–orbit coupling rest on a further run, with no atom moved and the spins started along c. All the others leave it out. That run, and the one without it on the same k-points, are VASP's in r²SCAN, since our DFT code can't add it with our PAW files that hold 4f electrons in the core. VASP's hold them there too.", "Tm is calculated as trivalent, with its 4f electrons held in the core, so their moment and levels are left out. Its PAW file is pslibrary's, regenerated with an added f projector that was set by agreement with VASP.", "Without a U, r²SCAN can turn an insulating oxide or halide with moments into a metal.", "The ground state's values with spin–orbit coupling are our DFT code's without it, plus the changes that VASP finds in r²SCAN, since our DFT code can't add it with our PAW files that hold 4f electrons in the core.", "r²SCAN can give a metal moments that are too large, or that the real one lacks, and can choose the wrong order."], "caution": "Some of these results are doubtful; see the notes after them.", "values": {"magnetic_order_without_4f_moments": "antiferromagnetic", "kind_of_order_is_decided_in_this_method": false, "net_moment_without_4f_moments_μB_per_formula_unit": 0.0, "site_moments_without_4f_moments_μB": {"Os": [0.26, -0.26]}, "with_spin_orbit": {"sizes_of_spin_moments_without_4f_moments_μB": {"Os": 0.29}}, "without_it_on_the_same_k_points": {"sizes_of_spin_moments_without_4f_moments_μB": {"Os": 0.34}}, "list_of_orders": [{"order": "the ground state's order (spins opposed in all of the Os–Os pairs at 3.91 Å and none at 5.81 Å)", "energy_meV_per_magnetic_atom": -3.8}, {"order": "spins opposed in 2/3 of the Os–Os pairs at 3.91 Å and 2/3 at 5.81 Å", "energy_meV_per_magnetic_atom": -2.6}, {"order": "spins opposed in all of the Os–Os pairs at 3.91 Å and all at 5.81 Å", "energy_meV_per_magnetic_atom": -1.7}, {"order": "parallel spins (0.1 μB on Os)", "energy_meV_per_magnetic_atom": -1.6}, {"order": "no moments", "energy_meV_per_magnetic_atom": 0}]}, "structure": {"cell": {"a": 5.641, "c": 6.976}, "sites": [["K", "1a", 0, 0, 0], ["K", "2d", "1/3", "2/3", 0.3369], ["Tm", "1b", 0, 0, 0.5], ["Os", "2d", "1/3", "2/3", 0.8444], ["O", "3e", 0.5, 0, 0], ["O", "6i", 0.1777, 0.8223, 0.6886]], "relaxed_in": "r²SCAN", "starting_structure": "a calculated one from the Alexandria database"}, "ground_state": {"method": "r²SCAN", "program": "our DFT code", "energy_above_hull_meV_per_atom": 0}, "notes_on_the_results": {"notes": ["By their coarse meshes of k-points, the list's energies can be several meV off.", "The magnetic order is undecided, since the lowest states are too close to rank with confidence. One of them has a net moment of 0.4 μB per formula unit, and the values are for another. Spins are opposed in all of the Os–Os pairs at 3.91 Å and in none at 5.64 Å. The spins form (001) layers 2.2 to 4.8 Å apart, two up and two down. The pairs that O bridges at over 140° are Os–O–Os at 3.91 Å (180°), all opposed.", "This is the lowest state found from nine collinear starts. The list's distances and energies, per Os, are from rougher runs with fewer k-points, on the structure relaxed from parallel spins. With the two compared states relaxed and with the full k-points, this state lies 1.8 meV per Os below the state without moments."]}}